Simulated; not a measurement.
{"what": "The passage of one In atom through graphene with a single C vacancy.", "series": ["Metals through graphene with a single C vacancy (the metal changes)", "In through graphene with a single C vacancy, under biaxial tension (the strain changes)", "In through openings in graphene (the opening changes)"], "method": "Plane-wave PAW DFT in our DFT code, with a smooth cutoff about 390 eV, Gaussian smearing of 0.05 eV, a dipole correction and a search for lower electronic states at each minimum and top. Structures, and every value that names no other method, are from r²SCAN+rVV10 on a shifted 2×2 k-mesh, at its own lattice constant. The values of HSE06+rVV10, rev-vdW-DF2, RPBE are single points at those structures, and not their own minima or saddles. HSE06's rVV10 has our DFT code's own fitted damping. RPBE has no dispersion. Each value under energies includes the change that r²SCAN+rVV10 gave on a shifted 4×4 k-mesh. The periodic cell is neutral, with one guest, and the sheet free-standing, with no substrate, metal film or field. Energies are static, with no zero-point or thermal terms, and with collinear spin and no spin–orbit coupling.", "search": "The learned potential PET-MAD-S 1.6 proposed the structures: it dropped the atom on up to ten spots of each face (or of one, where they're alike) and put it at 16 random places in the sheet, all within 2.3 Å of the defect's middle, and relaxed 12 ways through, of which 1 had its minima relaxed in DFT. The minima and tops given here were then relaxed in r²SCAN+rVV10, with every atom free and the cell fixed, the tops by a climbing elastic band. The atom was also dropped into the widest channel in r²SCAN+rVV10 itself. The path is the lowest over all those hops, which may be joined through copies by symmetry. Hops that looked far lower than the highest weren't climbed. No path was tried on which the atom stays behind in place of one of the sheet's, so a lower route may exist.", "lab_check": "The barriers are unchecked, as we found no measured one for a metal's passage through a known opening. Against related measurements, mostly on supported sheets or bulk crystals, r²SCAN+rVV10 missed two of our marks. Taking a top under the free atom's energy plus 0.3 eV as passable, it gave 4 of 5 reported outcomes (3 of them inferred with DFT's help), but not the only one that was blocked, Au at bilayer silica. For K on graphene it gave a binding 46% (0.46 eV) stronger, and a height just over 7% lower, than those on graphite, against marks of 25% and 7%. It met our marks on 6 bond lengths in graphene's holes (1.2% off on average; 4 are EXAFS fits of N-doped carbon powders) and on adatoms' sites and magnetism (5 of 6 right, but not Co's site).", "known_errors": "The search can miss a lower path or minimum. A second one, with other random starts and twice the effort, moved 5 of 58 random cases' barriers by over 0.1 eV: one down by 0.4 eV (53%), and four up by 8 to 14%. Another learned potential led DFT to a barrier over 0.1 eV lower in 2 of 27 (by 4 to 5%), and to such a deeper minimum in 1 of 28 (by 7% of its binding). Cells about twice as large moved 10 barriers by 0.05 eV on average (1.5% of their mean, but 45% of the smallest), and their binding energies by up to 7%, though the cases that depend most on the k-mesh weren't among them. In 4 cases VASP, on the same structures, differed by up to 0.02 eV in the barrier (at most 8%) and up to 0.13 eV in the binding energy (29% of that one).", "definitions": "A minimum counts if the guest has pulled none of the sheet's atoms from its place and lies within 3.1 Å of the defect's axis, or else only where no other was found. A landing is the lowest such one that an atom dropped from that side relaxed into, which can lie within the sheet, or at which the proposed paths stopped at over 0.5 Å from the middle on that side, if the way from there has the same top. A barrier is the path's top over that landing, so it leaves out the energy to get away again afterwards. The binding energy is the free atom's and the empty sheet's, less that of the deepest minimum that counts, which needn't lie on the path. A height is over the sheet's middle plane, as that lies about the atom. The solid metal is tetragonal In.", "empty_sheet": {"cell": "C71", "unstrained_lattice_constant_A": 2.455, "faces_are_alike": true, "widest_straight_channel_radius_to_the_nuclei_A": 1.4, "buckling_A": 0.01, "cell_moment_muB": {"r²SCAN+rVV10": 2.0, "HSE06+rVV10": 2.0, "rev-vdW-DF2": 1.86, "RPBE": 1.96}, "work_function_of_the_upper_face_eV": 4.51, "about": "This is the lowest form that was found from starts near the plain cut. One whose atoms have hopped to other sites could be lower.", "largest_move_as_the_opening_relaxed_A": 0.2}, "free_atom_moment_muB": {"r²SCAN+rVV10": 1.0, "HSE06+rVV10": 1.0, "rev-vdW-DF2": 1.0, "RPBE": 1.0}, "energies": {"barrier_from_above_eV": {"r²SCAN+rVV10": 4.0, "HSE06+rVV10": 3.73, "rev-vdW-DF2": 4.33, "RPBE": 4.6}, "binding_energy_eV": {"r²SCAN+rVV10": 2.61, "HSE06+rVV10": 2.68, "rev-vdW-DF2": 2.71, "RPBE": 2.18}, "top_over_the_free_atom_eV": {"r²SCAN+rVV10": 1.39, "HSE06+rVV10": 1.06, "rev-vdW-DF2": 1.62, "RPBE": 2.41}, "deepest_minimum_over_the_solid_metal_eV": {"r²SCAN+rVV10": 0.03}, "top_over_the_solid_metal_eV": {"r²SCAN+rVV10": 4.03}, "deepest_minimum_over_an_adatom_on_the_perfect_sheet_eV": {"r²SCAN+rVV10": -1.67, "HSE06+rVV10": -1.74, "rev-vdW-DF2": -1.77, "RPBE": -1.82}, "top_over_an_adatom_on_the_perfect_sheet_eV": {"r²SCAN+rVV10": 2.33, "HSE06+rVV10": 2.0, "rev-vdW-DF2": 2.56, "RPBE": 2.78}}, "agreement": {"barrier_from_above": "The 4 functionals span 0.87 eV (22% of r²SCAN+rVV10's value), and agree on the sign.", "binding_energy": "The 4 functionals span 0.53 eV (20% of r²SCAN+rVV10's value), and agree on the sign.", "top_over_the_free_atom": "The 4 functionals span 1.35 eV (97% of r²SCAN+rVV10's value), and agree on the sign."}, "rates": {"about": "log₁₀ of the passages a second of an atom at the upper landing, by Arrhenius's law with an assumed, and not calculated, attempt frequency of 10¹³ per second. It leaves out getting away on the far side, and the atom's leaving by easier ways.", "at_100_C": {"r²SCAN+rVV10": -41.0, "HSE06+rVV10": -37.4, "rev-vdW-DF2": -45.5, "RPBE": -49.1, "spread_in_decades": 11.8}, "at_400_C": {"r²SCAN+rVV10": -16.9, "HSE06+rVV10": -14.9, "rev-vdW-DF2": -19.4, "RPBE": -21.4, "spread_in_decades": 6.5}}, "landing_from_above": {"height_A": 2.28, "nearest_neighbours_A": {"C": [2.38]}, "guest_hirshfeld_moment_muB": 0.01, "guest_bader_charge_e": 0.6, "largest_move_of_a_sheet_atom_A": 0.66, "cell_moment_muB": {"r²SCAN+rVV10": 1.0, "HSE06+rVV10": 1.0, "rev-vdW-DF2": 1.0, "RPBE": 1.0}, "work_function_of_the_upper_face_eV": 4.26}, "top_of_the_path": {"height_A": -0.1, "nearest_neighbours_A": {"C": [1.92, 1.93, 1.93]}, "guest_hirshfeld_moment_muB": 0.04, "guest_bader_charge_e": 1.32, "largest_move_of_a_sheet_atom_A": 1.05, "cell_moment_muB": {"r²SCAN+rVV10": 1.0, "HSE06+rVV10": 1.0, "rev-vdW-DF2": 0.95, "RPBE": 0.99}, "work_function_of_the_upper_face_eV": 4.53, "energy_of_bending_the_sheet_alone_eV": 3.93}, "path": {"about": "From above to below, in r²SCAN+rVV10, without the finer mesh. Energies count from the landing from above, and the images' include the smearing's entropy.", "steps": [{"minimum_eV": 0.0, "height_A": 2.28, "nearest_neighbours_A": {"C": [2.38]}}, {"hop": "climbed", "top_eV": 4.0, "images_height_A": [2.28, 2.14, 1.78, 1.06, -0.1, -1.38, -1.95, -2.01, -2.28], "images_eV": [0.0, 0.2, 0.57, 2.18, 4.0, 1.71, 0.36, 0.1, 0.0], "images_cell_moment_muB": [1.0, 1.0, 1.0, 1.0, 1.0, 3.0, 3.0, 3.0, 1.0]}, {"minimum_eV": 0.0, "height_A": -2.28, "nearest_neighbours_A": {"C": [2.38]}}], "crosses_this_far_from_the_axis_A": 0.0}, "structures": {"about": "Cartesian positions in Å, from r²SCAN+rVV10, of the guest and of 24 of the sheet's atoms about its way.", "cell": [[14.728, 0.0, 0.0], [-7.364, 12.755, 0.0], [0.0, 0.0, 14.0]], "empty": ["C 1.19 -0.51 0.00", "C -1.14 1.99 0.00", "C 0.15 1.29 0.00", "C -1.18 3.46 0.00", "C 1.15 -1.98 0.00", "C 2.40 -2.75 0.00", "C 2.46 0.05 0.00", "C 3.68 -0.68 0.00", "C 1.28 2.10 0.00", "C 2.53 1.46 0.00", "C 0.02 4.21 0.00", "C 1.25 3.53 0.00", "C 3.66 -2.09 0.00", "C 3.73 2.15 0.00", "C -3.73 -0.74 0.00", "C -3.72 -2.15 0.00", "C -2.50 -2.86 0.00", "C -2.50 -0.04 0.00", "C -1.37 -0.79 0.00", "C -3.65 2.10 0.00", "C -2.43 1.38 0.00", "C 0.00 -4.21 0.00", "C -1.28 -2.15 0.00", "C -0.02 -2.79 0.00"], "landing_from_above": ["In 0.05 0.02 2.39", "C 1.17 -0.48 -0.05", "C -1.14 1.96 0.02", "C 0.17 1.25 -0.05", "C -1.17 3.44 -0.02", "C 1.13 -1.96 0.02", "C 2.39 -2.74 -0.02", "C 2.46 0.07 -0.07", "C 3.68 -0.68 -0.06", "C 1.29 2.10 -0.07", "C 2.54 1.47 -0.09", "C 0.02 4.21 -0.05", "C 1.25 3.52 -0.06", "C 3.65 -2.09 -0.05", "C 3.74 2.16 -0.09", "C -3.73 -0.74 0.15", "C -3.73 -2.15 0.13", "C -2.50 -2.86 0.15", "C -2.50 -0.05 0.32", "C -1.37 -0.79 0.66", "C -3.65 2.09 0.05", "C -2.43 1.36 0.15", "C -0.01 -4.21 0.05", "C -1.29 -2.14 0.32", "C -0.04 -2.78 0.15"], "top_of_the_path": ["In -0.04 0.02 0.15", "C 1.43 -0.82 -0.76", "C -1.20 2.26 0.78", "C 0.12 1.77 0.94", "C -1.24 3.62 0.39", "C 1.26 -2.17 -0.39", "C 2.48 -2.88 -0.28", "C 2.51 -0.01 -0.39", "C 3.73 -0.71 -0.28", "C 1.27 2.25 0.31", "C 2.45 1.44 -0.09", "C 0.00 4.30 0.16", "C 1.26 3.63 0.07", "C 3.70 -2.14 -0.29", "C 3.68 2.13 -0.15", "C -3.75 -0.74 0.39", "C -3.72 -2.15 0.16", "C -2.52 -2.90 0.07", "C -2.56 -0.09 0.78", "C -1.48 -0.99 0.93", "C -3.66 2.11 0.48", "C -2.45 1.42 0.78", "C -0.01 -4.25 -0.15", "C -1.32 -2.23 0.31", "C -0.02 -2.84 -0.09"]}, "run_times": ["relaxation with r²SCAN+rVV10 in our DFT code (2 atoms): 4 s on 8 vCPUs (AMD EPYC).", "starting structures, relaxed by the learned potential PET-MAD-S 1.6 (71 atoms): 60 s on 4 vCPUs (AMD EPYC).", "r²SCAN+rVV10 relaxations in our DFT code, with searches for lower electronic states, 17 runs (71 to 72 atoms): 144 to 358 s each on 16 vCPUs (AMD EPYC).", "a search for resting places and paths, by the learned potential PET-MAD-S 1.6 (72 atoms): 403 s on 8 vCPUs (Intel Xeon).", "r²SCAN+rVV10 climbing elastic band in our DFT code, with a search for lower electronic states at its top (72 atoms): 3,925 s on 16 vCPUs (Intel Xeon).", "single points in our DFT code, with searches for lower electronic states, by r²SCAN+rVV10, rev-vdW-DF2, RPBE, 4 runs (1 to 72 atoms): 187 to 387 s each on 16 vCPUs (AMD EPYC).", "HSE06+rVV10 single point in our DFT code, started from r²SCAN+rVV10's, with searches for lower electronic states, 4 runs (1 to 72 atoms): 18 to 35 s each on one H200.", "single points in our DFT code, with searches for lower electronic states, by r²SCAN+rVV10 (71 atoms): 130 s on 16 vCPUs (AMD EPYC).", "r²SCAN+rVV10 relaxation of the solid metal in our DFT code (1 atoms): 24 s on 8 vCPUs (AMD EPYC)."]}